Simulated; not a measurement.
{"series": "Ti on Al's site in different crystals", "what_changes": "the host, in order of its band gap", "about": "These values are gathered from the members' own records, and the series may have further members that aren't given here. A pair of members is compared in the methods that have both. The methods disagree on it if two put it in opposite orders, each by more than any stated margin, and it's otherwise too close to tell if one is within that margin. Signs are counted likewise. A percentage is null where the mean size is within the margin. Agreement between methods doesn't show that they're right.", "quantities": [{"quantity": "the donor level, at which it stops being positive, in eV below the conduction-band bottom", "methods_and_checks": ["Each member is one guest atom in a supercell at one k-point, corrected for the cell's size, and usually by a larger cell in r²SCAN, which in narrow gaps has four. With VASP its structures were searched for in PBEsol and relaxed in r²SCAN, with rVV10 where that is named. The hybrids HSE06 and DD-RSH-CAM, in our DFT code, start mainly from those and from each other's, and r²SCAN's levels are set against HSE06's band edges, so the three aren't independent. Spin–orbit coupling is left out. Where an element has several sites, members may be on different ones. A value that isn't settled is left out, and the members' own records have further doubts. On 104 measured levels r²SCAN was 14% of the gap off on average, which passed our mark. It missed on 3d metals on a site and in Ge. On 105 measured levels HSE06 was 13% of the gap off on average, which passed our mark. It missed on 3d metals on a site, on interstitials and in Ge. On 98 measured levels DD-RSH-CAM was 16% of the gap off on average, which passed our mark. It missed on 3d metals on a site, on interstitials, in Ge, on single acceptors, on interstitial hydrogen and on 3d metals. The tests of the method as it's run here weren't blind: the calculation, and our rules for which values count, were refined after results on those cases had been seen, though nothing was fitted to them. In earlier blind tests against measurement, all three passed our mark on hydrogen and missed it on single donors, and r²SCAN passed it on 3d metals and missed it on single acceptors. A level in the gap is never negative, so the tally of signs says nothing here."], "members": [{"member": "In3AlAs4 (P-43m)", "r²SCAN+rVV10": 0.24, "HSE06": 0.56, "DD-RSH-CAM": 0.86}, {"member": "GaAlSb2 (P-4m2)", "note": "None was found in HSE06 and DD-RSH-CAM.", "r²SCAN+rVV10": 0.78}, {"member": "Al2SbAs (P-4m2)", "r²SCAN+rVV10": 0.73, "HSE06": 1.1, "DD-RSH-CAM": 1.37}, {"member": "Ga7AlAs8 (F-43m)", "r²SCAN": 0.86, "HSE06": 1.15, "DD-RSH-CAM": 1.5}, {"member": "Al4Sb3As (P-43m)", "note": "None was found in DD-RSH-CAM.", "r²SCAN+rVV10": 0.86, "HSE06": 1.27}, {"member": "Ga3AlAs4 (P-43m)", "r²SCAN": 0.98, "HSE06": 1.27, "DD-RSH-CAM": 1.62}, {"member": "Al8SbAs7 (F-43m)", "r²SCAN": 0.96, "HSE06": 1.37, "DD-RSH-CAM": 1.69}, {"member": "AlSb (F-43m)", "note": "None was found in DD-RSH-CAM.", "r²SCAN+rVV10": 1.25, "HSE06": 1.68}, {"member": "GaAlAs2 (P-4m2)", "r²SCAN": 1.08, "HSE06": 1.37, "DD-RSH-CAM": 1.67}, {"member": "AlAs (F-43m)", "r²SCAN": 1.08, "HSE06": 1.44, "DD-RSH-CAM": 1.75}, {"member": "InAl3As4 (P-43m)", "r²SCAN": 1.29, "HSE06": 1.65, "DD-RSH-CAM": 1.94}, {"member": "Ga3AlP4 (P-43m)", "r²SCAN": 1.3, "HSE06": 1.57, "DD-RSH-CAM": 1.72}, {"member": "InAlP2 (P-4m2)", "r²SCAN": 1.27, "HSE06": 1.61, "DD-RSH-CAM": 1.85}, {"member": "AlP (F-43m)", "r²SCAN": 0.96, "HSE06": 1.3, "DD-RSH-CAM": 1.6}, {"member": "InAl3P4 (P-43m)", "r²SCAN": 1.25, "HSE06": 1.6, "DD-RSH-CAM": 1.87}, {"member": "YAl3N4 (Cm)", "note": "It isn't settled in r²SCAN.", "HSE06": 0.77, "DD-RSH-CAM": 1.05}, {"member": "InAl7N8 (Cm)", "r²SCAN": 0.93, "HSE06": 1.26, "DD-RSH-CAM": 1.64}, {"member": "Al7BN8 (Cm)", "r²SCAN": 1.69, "HSE06": 1.93, "DD-RSH-CAM": 2.39}, {"member": "LaAlO3 (R-3c)", "r²SCAN": 1.0, "HSE06": 1.42, "DD-RSH-CAM": 1.87}, {"member": "GaAl7N8 (Cm)", "r²SCAN": 1.39, "HSE06": 1.72, "DD-RSH-CAM": 2.14}, {"member": "ScAl7N8 (Cm)", "r²SCAN": 1.58, "HSE06": 1.87, "DD-RSH-CAM": 2.23}, {"member": "AlN (P6_3mc)", "r²SCAN": 1.72, "HSE06": 2.05, "DD-RSH-CAM": 2.49}, {"member": "Y3Al5O12 (Ia-3d)", "r²SCAN": 1.73, "HSE06": 2.12, "DD-RSH-CAM": 3.11}, {"member": "MgAl2O4 (Fd-3m)", "r²SCAN": 2.85, "HSE06": 3.21, "DD-RSH-CAM": 4.26}], "agreement": {"margin": 0.05, "all methods": {"on_each_member's_sign": {"agree": 23, "disagree": 0}, "on_each_pair's_order": {"agree": 184, "disagree": 3, "too_close_to_tell": 28}}, "DD-RSH-CAM against HSE06": {"on_each_member's_sign": {"agree": 21, "disagree": 0}, "on_each_pair's_order": {"agree": 188, "disagree": 1, "too_close_to_tell": 21}, "mean_difference": 0.394, "mean_absolute_difference_as_percent_of_the_mean_size": 25.6, "mean_absolute_difference_in_changes_between_members_as_percent_of_their_mean_size": 34.4}, "r²SCAN against HSE06": {"on_each_member's_sign": {"agree": 18, "disagree": 0}, "on_each_pair's_order": {"agree": 131, "disagree": 0, "too_close_to_tell": 22}, "mean_difference": -0.333, "mean_absolute_difference_as_percent_of_the_mean_size": 20.0, "mean_absolute_difference_in_changes_between_members_as_percent_of_their_mean_size": 11.5}, "r²SCAN+rVV10 against HSE06": {"on_each_member's_sign": {"agree": 4, "disagree": 0}, "on_each_pair's_order": {"agree": 6, "disagree": 0}, "mean_difference": -0.383, "mean_absolute_difference_as_percent_of_the_mean_size": 33.2, "mean_absolute_difference_in_changes_between_members_as_percent_of_their_mean_size": 10.5}}}, {"quantity": "the acceptor level, at which it turns negative, in eV above the valence-band top", "methods_and_checks": ["Each member is one guest atom in a supercell at one k-point, corrected for the cell's size, and usually by a larger cell in r²SCAN, which in narrow gaps has four. With VASP its structures were searched for in PBEsol and relaxed in r²SCAN, with rVV10 where that is named. The hybrids HSE06 and DD-RSH-CAM, in our DFT code, start mainly from those and from each other's, and r²SCAN's levels are set against HSE06's band edges, so the three aren't independent. Spin–orbit coupling is left out. Where an element has several sites, members may be on different ones. A value that isn't settled is left out, and the members' own records have further doubts. On 104 measured levels r²SCAN was 14% of the gap off on average, which passed our mark. It missed on 3d metals on a site and in Ge. On 105 measured levels HSE06 was 13% of the gap off on average, which passed our mark. It missed on 3d metals on a site, on interstitials and in Ge. On 98 measured levels DD-RSH-CAM was 16% of the gap off on average, which passed our mark. It missed on 3d metals on a site, on interstitials, in Ge, on single acceptors, on interstitial hydrogen and on 3d metals. The tests of the method as it's run here weren't blind: the calculation, and our rules for which values count, were refined after results on those cases had been seen, though nothing was fitted to them. In earlier blind tests against measurement, all three passed our mark on hydrogen and missed it on single donors, and r²SCAN passed it on 3d metals and missed it on single acceptors. A level in the gap is never negative, so the tally of signs says nothing here."], "members": [{"member": "In3AlAs4 (P-43m)", "note": "None was found in each method."}, {"member": "GaAlSb2 (P-4m2)", "r²SCAN+rVV10": 0.85, "HSE06": 0.73, "DD-RSH-CAM": 0.62}, {"member": "Al2SbAs (P-4m2)", "r²SCAN+rVV10": 1.33, "HSE06": 1.18, "DD-RSH-CAM": 1.09}, {"member": "Ga7AlAs8 (F-43m)", "r²SCAN": 1.25, "HSE06": 1.25, "DD-RSH-CAM": 1.23}, {"member": "Al4Sb3As (P-43m)", "r²SCAN+rVV10": 1.22, "HSE06": 1.04, "DD-RSH-CAM": 0.93}, {"member": "Ga3AlAs4 (P-43m)", "r²SCAN": 1.31, "HSE06": 1.29, "DD-RSH-CAM": 1.26}, {"member": "Al8SbAs7 (F-43m)", "r²SCAN": 1.47, "HSE06": 1.37, "DD-RSH-CAM": 1.31}, {"member": "AlSb (F-43m)", "r²SCAN+rVV10": 1.1, "HSE06": 0.94, "DD-RSH-CAM": 0.83}, {"member": "GaAlAs2 (P-4m2)", "r²SCAN": 1.49, "HSE06": 1.45, "DD-RSH-CAM": 1.42}, {"member": "AlAs (F-43m)", "r²SCAN": 1.81, "HSE06": 1.72, "DD-RSH-CAM": 1.7}, {"member": "InAl3As4 (P-43m)", "r²SCAN": 1.69, "HSE06": 1.59, "DD-RSH-CAM": 1.55}, {"member": "Ga3AlP4 (P-43m)", "r²SCAN": 1.66, "HSE06": 1.66, "DD-RSH-CAM": 1.7}, {"member": "InAlP2 (P-4m2)", "r²SCAN": 1.74, "HSE06": 1.67, "DD-RSH-CAM": 1.69}, {"member": "AlP (F-43m)", "r²SCAN": 2.19, "HSE06": 2.12, "DD-RSH-CAM": 2.17}, {"member": "InAl3P4 (P-43m)", "r²SCAN": 2.07, "HSE06": 1.99, "DD-RSH-CAM": 2.01}, {"member": "YAl3N4 (Cm)", "note": "None is counted, though there may be one, in each method."}, {"member": "InAl7N8 (Cm)", "note": "None was found in r²SCAN and HSE06.", "DD-RSH-CAM": 5.19}, {"member": "Al7BN8 (Cm)", "r²SCAN": 4.42, "HSE06": 4.37, "DD-RSH-CAM": 4.98}, {"member": "LaAlO3 (R-3c)", "r²SCAN": 5.24, "HSE06": 5.42, "DD-RSH-CAM": 6.22}, {"member": "GaAl7N8 (Cm)", "r²SCAN": 4.96, "HSE06": 4.88, "DD-RSH-CAM": 5.41}, {"member": "ScAl7N8 (Cm)", "r²SCAN": 4.72, "HSE06": 4.72, "DD-RSH-CAM": 5.33}, {"member": "AlN (P6_3mc)", "r²SCAN": 5.0, "HSE06": 4.91, "DD-RSH-CAM": 5.48}, {"member": "Y3Al5O12 (Ia-3d)", "r²SCAN": 6.02, "HSE06": 6.13, "DD-RSH-CAM": 7.33}, {"member": "MgAl2O4 (Fd-3m)", "r²SCAN": 6.25, "HSE06": 6.19, "DD-RSH-CAM": 7.58}], "agreement": {"margin": 0.05, "all methods": {"on_each_member's_sign": {"agree": 21, "disagree": 0}, "on_each_pair's_order": {"agree": 201, "disagree": 0, "too_close_to_tell": 9}}, "HSE06 against DD-RSH-CAM": {"on_each_member's_sign": {"agree": 21, "disagree": 0}, "on_each_pair's_order": {"agree": 204, "disagree": 0, "too_close_to_tell": 6}, "mean_difference": -0.249, "mean_absolute_difference_as_percent_of_the_mean_size": 10.4, "mean_absolute_difference_in_changes_between_members_as_percent_of_their_mean_size": 18.4}, "r²SCAN against DD-RSH-CAM": {"on_each_member's_sign": {"agree": 17, "disagree": 0}, "on_each_pair's_order": {"agree": 127, "disagree": 0, "too_close_to_tell": 9}, "mean_difference": -0.299, "mean_absolute_difference_as_percent_of_the_mean_size": 11.0, "mean_absolute_difference_in_changes_between_members_as_percent_of_their_mean_size": 21.0}, "r²SCAN+rVV10 against DD-RSH-CAM": {"on_each_member's_sign": {"agree": 4, "disagree": 0}, "on_each_pair's_order": {"agree": 6, "disagree": 0}, "mean_difference": 0.258, "mean_absolute_difference_as_percent_of_the_mean_size": 29.7, "mean_absolute_difference_in_changes_between_members_as_percent_of_their_mean_size": 13.9}}}, {"quantity": "formation energy from the elements at 0 K, with the Fermi level in mid-gap, in eV", "methods_and_checks": ["The guest comes from its element at 0 K, and any atom that it replaces returns to its own, so no compound limits their chemical potentials. The Fermi level is in the middle of HSE06's gap, and each method has its own lowest charge there. The elements have r²SCAN's structures and magnetic orders in each method, but for weak moments and moves worth under 0.05 eV, and any change that r²SCAN found in a larger supercell is added in each. Unless it's noted otherwise, the r²SCAN and rev-vdW-DF2 values are VASP's, shifted by our DFT code's difference from it on single points in r²SCAN. The HSE06 value comes from the same code and supercells as its levels, with no dispersion forces. The rev-vdW-DF2 value comes from single points in VASP on r²SCAN's structures and spins, at each charge within 0.5 eV of the lowest in r²SCAN. HSE06's and rev-vdW-DF2's formation energies haven't been checked against measurements."], "members": [{"member": "In3AlAs4 (P-43m)", "note": "The charge in mid-gap is +1 in r²SCAN+rVV10, 0 in HSE06, +1 in rev-vdW-DF2. HSE06's value rests on elemental Ti, and a hybrid is poorly suited to a metal with partly filled d bands.", "r²SCAN+rVV10": 0.3, "HSE06": 0.37, "rev-vdW-DF2": 0.43}, {"member": "GaAlSb2 (P-4m2)", "note": "HSE06's value rests on elemental Ti, and a hybrid is poorly suited to a metal with partly filled d bands.", "r²SCAN+rVV10": 0.98, "HSE06": 0.85, "rev-vdW-DF2": 1.24}, {"member": "Al2SbAs (P-4m2)", "note": "The charge in mid-gap is 0 in r²SCAN+rVV10, 0 in HSE06, +1 in rev-vdW-DF2. HSE06's value rests on elemental Ti, and a hybrid is poorly suited to a metal with partly filled d bands.", "r²SCAN+rVV10": 0.75, "HSE06": 0.58, "rev-vdW-DF2": 0.94}, {"member": "Ga7AlAs8 (F-43m)", "note": "The charge in mid-gap is 0 in r²SCAN, 0 in HSE06, +1 in rev-vdW-DF2. HSE06's value rests on elemental Ti, and a hybrid is poorly suited to a metal with partly filled d bands.", "r²SCAN": 0.82, "HSE06": 0.67, "rev-vdW-DF2": 1.06}, {"member": "Al4Sb3As (P-43m)", "note": "The charge in mid-gap is 0 in r²SCAN+rVV10, 0 in HSE06, +1 in rev-vdW-DF2. HSE06's value rests on elemental Ti, and a hybrid is poorly suited to a metal with partly filled d bands.", "r²SCAN+rVV10": 0.84, "HSE06": 0.66, "rev-vdW-DF2": 1.12}, {"member": "Ga3AlAs4 (P-43m)", "note": "The charge in mid-gap is 0 in r²SCAN, 0 in HSE06, +1 in rev-vdW-DF2. HSE06's value rests on elemental Ti, and a hybrid is poorly suited to a metal with partly filled d bands.", "r²SCAN": 0.82, "HSE06": 0.65, "rev-vdW-DF2": 1.11}, {"member": "Al8SbAs7 (F-43m)", "note": "The charge in mid-gap is 0 in r²SCAN, 0 in HSE06, +1 in rev-vdW-DF2. HSE06's value rests on elemental Ti, and a hybrid is poorly suited to a metal with partly filled d bands.", "r²SCAN": 0.71, "HSE06": 0.51, "rev-vdW-DF2": 1.0}, {"member": "AlSb (F-43m)", "note": "HSE06's value rests on elemental Ti, and a hybrid is poorly suited to a metal with partly filled d bands.", "r²SCAN+rVV10": 1.0, "HSE06": 0.82, "rev-vdW-DF2": 1.28}, {"member": "GaAlAs2 (P-4m2)", "note": "HSE06's value rests on elemental Ti, and a hybrid is poorly suited to a metal with partly filled d bands.", "r²SCAN": 0.79, "HSE06": 0.64, "rev-vdW-DF2": 1.07}, {"member": "AlAs (F-43m)", "note": "The charge in mid-gap is 0 in r²SCAN, 0 in HSE06, +1 in rev-vdW-DF2. HSE06's value rests on elemental Ti, and a hybrid is poorly suited to a metal with partly filled d bands.", "r²SCAN": 0.81, "HSE06": 0.62, "rev-vdW-DF2": 1.0}, {"member": "InAl3As4 (P-43m)", "note": "HSE06's value rests on elemental Ti, and a hybrid is poorly suited to a metal with partly filled d bands.", "r²SCAN": 0.65, "HSE06": 0.45, "rev-vdW-DF2": 1.0}, {"member": "Ga3AlP4 (P-43m)", "note": "HSE06's value rests on elemental Ti, and a hybrid is poorly suited to a metal with partly filled d bands.", "r²SCAN": 0.93, "HSE06": 0.74, "rev-vdW-DF2": 1.2}, {"member": "InAlP2 (P-4m2)", "note": "HSE06's value rests on elemental Ti, and a hybrid is poorly suited to a metal with partly filled d bands.", "r²SCAN": 0.6, "HSE06": 0.39, "rev-vdW-DF2": 0.89}, {"member": "AlP (F-43m)", "note": "The charge in mid-gap is +1 in r²SCAN, 0 in HSE06, +1 in rev-vdW-DF2. HSE06's value rests on elemental Ti, and a hybrid is poorly suited to a metal with partly filled d bands.", "r²SCAN": 0.7, "HSE06": 0.63, "rev-vdW-DF2": 0.89}, {"member": "InAl3P4 (P-43m)", "note": "The charge in mid-gap is 0 in r²SCAN, 0 in HSE06, +1 in rev-vdW-DF2. HSE06's value rests on elemental Ti, and a hybrid is poorly suited to a metal with partly filled d bands.", "r²SCAN": 0.68, "HSE06": 0.45, "rev-vdW-DF2": 0.91}, {"member": "YAl3N4 (Cm)", "note": "HSE06's value rests on elemental Ti, and a hybrid is poorly suited to a metal with partly filled d bands.", "r²SCAN": -0.89, "HSE06": -0.94, "rev-vdW-DF2": -0.7}, {"member": "InAl7N8 (Cm)", "note": "HSE06's value rests on elemental Ti, and a hybrid is poorly suited to a metal with partly filled d bands.", "r²SCAN": -0.12, "HSE06": -0.17, "rev-vdW-DF2": 0.04}, {"member": "Al7BN8 (Cm)", "note": "HSE06's value rests on elemental Ti, and a hybrid is poorly suited to a metal with partly filled d bands.", "r²SCAN": 0.25, "HSE06": 0.19, "rev-vdW-DF2": 0.38}, {"member": "LaAlO3 (R-3c)", "note": "HSE06's value rests on elemental Ti, and a hybrid is poorly suited to a metal with partly filled d bands.", "r²SCAN": -0.69, "HSE06": -0.75, "rev-vdW-DF2": -0.51}, {"member": "GaAl7N8 (Cm)", "note": "HSE06's value rests on elemental Ti, and a hybrid is poorly suited to a metal with partly filled d bands.", "r²SCAN": 0.31, "HSE06": 0.26, "rev-vdW-DF2": 0.45}, {"member": "ScAl7N8 (Cm)", "note": "HSE06's value rests on elemental Ti, and a hybrid is poorly suited to a metal with partly filled d bands.", "r²SCAN": -0.07, "HSE06": -0.13, "rev-vdW-DF2": 0.1}, {"member": "AlN (P6_3mc)", "note": "HSE06's value rests on elemental Ti, and a hybrid is poorly suited to a metal with partly filled d bands.", "r²SCAN": 0.43, "HSE06": 0.36, "rev-vdW-DF2": 0.57}, {"member": "Y3Al5O12 (Ia-3d)", "note": "HSE06's value rests on elemental Ti, and a hybrid is poorly suited to a metal with partly filled d bands.", "r²SCAN": -0.64, "HSE06": -0.77, "rev-vdW-DF2": -0.48}, {"member": "MgAl2O4 (Fd-3m)", "note": "HSE06's value rests on elemental Ti, and a hybrid is poorly suited to a metal with partly filled d bands.", "r²SCAN": 0.29, "HSE06": 0.2, "rev-vdW-DF2": 0.44}], "agreement": {"margin": 0.1, "all methods": {"on_each_member's_sign": {"agree": 22, "disagree": 0, "too_close_to_tell": 2}, "on_each_pair's_order": {"agree": 212, "disagree": 2, "too_close_to_tell": 62}}, "rev-vdW-DF2 against HSE06": {"on_each_member's_sign": {"agree": 22, "disagree": 0, "too_close_to_tell": 2}, "on_each_pair's_order": {"agree": 212, "disagree": 2, "too_close_to_tell": 62}, "mean_difference": 0.34, "mean_absolute_difference_as_percent_of_the_mean_size": 63.7, "mean_absolute_difference_in_changes_between_members_as_percent_of_their_mean_size": 28.1}, "r²SCAN against HSE06": {"on_each_member's_sign": {"agree": 18, "disagree": 0, "too_close_to_tell": 1}, "on_each_pair's_order": {"agree": 138, "disagree": 0, "too_close_to_tell": 33}, "mean_difference": 0.125, "mean_absolute_difference_as_percent_of_the_mean_size": 25.0, "mean_absolute_difference_in_changes_between_members_as_percent_of_their_mean_size": 13.4}, "r²SCAN+rVV10 against HSE06": {"on_each_member's_sign": {"agree": 5, "disagree": 0}, "on_each_pair's_order": {"agree": 8, "disagree": 0, "too_close_to_tell": 2}, "mean_difference": 0.118, "mean_absolute_difference_as_percent_of_the_mean_size": 22.3, "mean_absolute_difference_in_changes_between_members_as_percent_of_their_mean_size": 45.8}}}]}